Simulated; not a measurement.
{"formula": "C6H3ClN2O4", "space_group": "P2_12_12_1", "property": "electric field gradients and quadrupole couplings", "method": {"name": "r²SCAN+rVV10", "program": "dft", "known_error": "In our tests on 74 crystals, 83 quadrupole couplings of various elements lay typically 10% from the measured ones, and within 25% four times in five, though small ones can be far off."}, "notes": ["The gradients are for atoms at rest. Vzz is the tensor's principal value of largest size. A coupling is the size of eQVzz/h, for the isotope's tabulated quadrupole moment Q (Stone, IAEA, INDC(NDS)-0833, 2021). A site's number counts its element's sites in the structure's order.", "Our tests had no ²H, and no ¹⁴N in a molecule. Where water or a CH₃, NH₃ or NH₄ group turns, a measured coupling is an average, and can be far smaller.", "The remaining notes are on the crystal's structure and ground state.", "In a crystal of molecules, the gap in r²SCAN+rVV10 was typically 35 to 45% narrower than by G₀W₀ in our tests."], "caution": "Some of these results are doubtful; see the notes after them.", "structure": {"cell": {"a": 5.475, "b": 11.609, "c": 11.632}, "sites": [["C", "4a", 0.0799, 0.0818, 0.3864], ["C", "4a", 0.088, 0.36, 0.1632], ["C", "4a", 0.1077, 0.9051, 0.2759], ["C", "4a", 0.1123, 0.5349, 0.0528], ["C", "4a", 0.1893, 0.0155, 0.3012], ["C", "4a", 0.197, 0.4244, 0.0771], ["H", "4a", 0.1411, 0.1687, 0.4039], ["H", "4a", 0.1522, 0.2732, 0.1786], ["H", "4a", 0.1985, 0.8549, 0.2103], ["O", "4a", 0.0211, 0.1989, 0.944], ["O", "4a", 0.0402, 0.3839, 0.477], ["O", "4a", 0.1098, 0.6702, 0.9083], ["O", "4a", 0.108, 0.6072, 0.4052], ["N", "4a", 0.1148, 0.6306, 0.5078], ["N", "4a", 0.2369, 0.6116, 0.972], ["Cl", "4a", 0.069, 0.9272, 0.7261]], "relaxed_in": "r²SCAN+rVV10", "starting_structure": "a measured one from the Crystallography Open Database"}, "values": {"sites": {"C1": {"Vzz_1e21_V_per_m2": 2.73, "asymmetry": 0.39}, "C2": {"Vzz_1e21_V_per_m2": 3.39, "asymmetry": 0.34}, "C3": {"Vzz_1e21_V_per_m2": 3.02, "asymmetry": 0.27}, "C4": {"Vzz_1e21_V_per_m2": -2.6, "asymmetry": 0.77}, "C5": {"Vzz_1e21_V_per_m2": -3.42, "asymmetry": 0.28}, "C6": {"Vzz_1e21_V_per_m2": -2.42, "asymmetry": 0.95}, "H1": {"Vzz_1e21_V_per_m2": 2.77, "asymmetry": 0.07, "isotope": "2H", "quadrupole_coupling_size_MHz": 0.191, "highest_NQR_line_MHz": 0.147}, "H2": {"Vzz_1e21_V_per_m2": 2.82, "asymmetry": 0.07, "isotope": "2H", "quadrupole_coupling_size_MHz": 0.195, "highest_NQR_line_MHz": 0.149}, "H3": {"Vzz_1e21_V_per_m2": 2.84, "asymmetry": 0.07, "isotope": "2H", "quadrupole_coupling_size_MHz": 0.197, "highest_NQR_line_MHz": 0.151}, "O1": {"Vzz_1e21_V_per_m2": -22.3, "asymmetry": 0.63, "isotope": "17O", "quadrupole_coupling_size_MHz": 13.8, "highest_NQR_line_MHz": 3.88}, "O2": {"Vzz_1e21_V_per_m2": -22.1, "asymmetry": 0.64, "isotope": "17O", "quadrupole_coupling_size_MHz": 13.7, "highest_NQR_line_MHz": 3.84}, "O3": {"Vzz_1e21_V_per_m2": -22.3, "asymmetry": 0.62, "isotope": "17O", "quadrupole_coupling_size_MHz": 13.8, "highest_NQR_line_MHz": 3.88}, "O4": {"Vzz_1e21_V_per_m2": -22.0, "asymmetry": 0.67, "isotope": "17O", "quadrupole_coupling_size_MHz": 13.6, "highest_NQR_line_MHz": 3.8}, "N1": {"Vzz_1e21_V_per_m2": -1.84, "asymmetry": 0.35, "isotope": "14N", "quadrupole_coupling_size_MHz": 0.91, "highest_NQR_line_MHz": 0.762}, "N2": {"Vzz_1e21_V_per_m2": -1.88, "asymmetry": 0.33, "isotope": "14N", "quadrupole_coupling_size_MHz": 0.93, "highest_NQR_line_MHz": 0.774}, "Cl": {"Vzz_1e21_V_per_m2": 36.0, "asymmetry": 0.18, "Vzz_axis": "towards a neighbouring C", "isotope": "35Cl", "quadrupole_coupling_size_MHz": 71.0, "highest_NQR_line_MHz": 35.7}}}, "ground_state": {"method": "r²SCAN+rVV10", "program": "dft", "energy_above_hull_meV_per_atom": 638, "magnetic_order": "none"}, "notes_on_the_results": {"notes": ["By Löwdin's projections, Cl's p orbital along the axis of Vzz holds 1.25 electrons, and the two across it 1.92 each on average. These counts move charge from anions to cations, so they compare only between sites with like neighbours, and to about 0.03 electron. In our tests such counts followed large changes of a gradient, but not always those of about 10%.", "Where the asymmetry is near 1, Vzz's sign and axis say little."]}, "run_times": {"this_property": ["r²SCAN+rVV10 single point with electric field gradients (64 atoms, 72 k-points): 19 s on 16 vCPUs (AMD EPYC).", "r²SCAN+rVV10 single point (64 atoms, 72 k-points): 48 s on 16 vCPUs (AMD EPYC).", "Together these used 18 vCPU-minutes."]}}